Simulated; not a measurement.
{"formula": "LaMnO4", "space_group": "P2_1/c", "property": "Bader charges", "method": {"name": "r²SCAN+U (U = 1.7 eV on Mn), with Bader's analysis of the density", "program": "our DFT code", "known_error": "In our tests on over 100 crystals, our DFT code's and VASP's mean charges of an element differed by 0.01 e in the median, and by about 0.3 e at most, in perchlorates, where our DFT code's match a calculation with all the electrons."}, "notes": ["A Bader charge is not an oxidation state: in a salt it's usually smaller, and in an alloy it also counts how the atoms share the space.", "Our own script averages the atoms' charges, and gives any maximum of the density on a bond between two like atoms of a non-metal or metalloid to those atoms.", "The remaining notes are on the crystal's structure and ground state.", "In our tests on oxides, the gap in r²SCAN with a U missed measured ones by 0.5 eV on average, and was about as often too wide as too narrow.", "r²SCAN+U can choose the wrong magnetic order, or give one to a crystal that really has none."], "caution": "The crystal's structure or ground state is in some doubt; see the notes after the results.", "structure": {"cell": {"a": 6.666, "b": 7.257, "c": 8.381, "beta": 125.89}, "sites": [["La", "4e", 0.1794, 0.1558, 0.2807], ["Mn", "4e", 0.311, 0.6645, 0.1988], ["O", "4e", 0.1043, 0.6598, 0.6102], ["O", "4e", 0.1821, 0.0015, 0.7525], ["O", "4e", 0.3423, 0.6105, 0.0185], ["O", "4e", 0.394, 0.218, 0.1209]], "relaxed_in": "r²SCAN+U (U = 1.7 eV on Mn)", "starting_structure": "a guess, made by putting other elements into another crystal's structure, and relaxing or resizing it with learned potentials"}, "values": {"mean_charges_e": {"La": 2.27, "Mn": 1.98, "O": -1.06}, "mean_basin_volumes_Å3": {"La": 17.8, "Mn": 7.6, "O": 14.2}}, "ground_state": {"method": "r²SCAN+U", "program": "our DFT code", "energy_above_hull_meV_per_atom": 61, "magnetic_order": "ferromagnetic", "kind_of_order_is_decided_in_this_method": false}, "notes_on_the_results": {"notes": ["The remaining notes are on the crystal's structure and ground state.", "The magnetic order is undecided, since the lowest states are too close to rank with confidence.", "The gap depends on the order: in r²SCAN+U and on the same k-points, another state, with opposed spins and no net moment, has a gap that is 0.28 eV wider."]}, "run_times": {"this_property": ["Our DFT code, r²SCAN+U single point with Bader charges (24 atoms, 128 k-points, spin-polarised): 46 s on 16 vCPUs (AMD EPYC)."]}}